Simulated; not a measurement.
{"material": "amorphous SiO₂/largely crystalline HfO₂ with an oxide layer of 75% Ti and 25% Bi", "family": "dipole layers between amorphous silica and largely crystalline hafnia", "design": {"dopant": "Ti", "codopant": "Bi", "share": 25}, "added_cations_1e14_per_cm2": {"Bi": 1.81, "Ti": 5.44}, "method": "Learned potentials made this structure. NEP89 quenched the two films, and PET-MAD relaxed them, and then, with every mass set to 25 u, melted the middle of the stack at 5000 K, held it at 3200 K for 4.5 ps, cooled it to 1400 K in 9 ps and then to 100 K, and relaxed it. r²SCAN at 500 eV (PAW, Γ point, dipole correction) then relaxed it for up to 12 steps, towards 0.12 eV/Å. Atoms tagged 0 stayed where the potentials put them, and those tagged 2 moved as one body. The undoped stacks' and crystalline oxides' values were calculated beforehand in the DFT code, with the same PAW files. A threshold shift is the vacuum step of a blank, which is the same stack with a layer of HfO₂, less this stack's.", "check_against_measurements": "This method missed its check: for six elements, differences between mean shifts were 0.32 V off, where 0.25 was allowed and predicting no change gives 0.44. That supports a large change's direction, and not its size. The other quantities are unchecked. No measured shift was compared for Bi. Measured with Ti alone, in other stacks: about +0.25 V for 1 nm of its oxide (Maeng et al., Applied Physics Letters 96, 082905, 2010).", "limits": "There is no silicon channel, gate metal or fixed charge, and the layer was put at the interface by hand. The potentials have no explicit long-range electrostatics. PET-MAD's energies favour large dipoles more than r²SCAN's do, so it probably exaggerates differences between layers. The slab's free faces can set its gap. The melt's height is fixed by an assumed volume for each oxide, which the added thickness mostly repeats.", "note": "This is one small glass. Its step scatters from glass to glass by 0.6 to 1.2 V, depending on the layer, so only the mean of many is a prediction. A state's shares are as the DFT code divides it among the atoms, and another division would give other shares.", "zero_of_the_shifts": "The blank only adds HfO₂ to HfO₂, which should shift nothing, yet its vacuum step lies 0.26 ± 0.05 V from that of the stack with no layer, for an unknown cause. So the zero of these shifts is unsure by about that much, and those from the blank were mostly more negative than the measured ones.", "threshold_shift_of_all_cells_V": {"mean": -0.28, "standard_error": 0.057, "cells": 126, "mean_from_the_stack_with_no_layer": -0.018}, "r2SCAN": {"vacuum_step_hafnia_less_silica_eV": -0.606, "slab_gap_eV": 2.787, "highest_filled_state_shares": {"Si": 0.0, "O": 0.94, "Hf": 0.06, "Bi": 0.0, "Ti": 0.0}, "lowest_empty_state_shares": {"Si": 0.0, "O": 0.19, "Hf": 0.01, "Bi": 0.0, "Ti": 0.79}, "threshold_shift_V": -0.813, "largest_force_left_eV_per_angstrom": 0.081, "dopants": {"Bi": {"effective_coordination_number": 3.42, "oxygen_bond_angstrom": 2.176, "share_of_its_oxygens_on_Si": 0.14, "share_of_its_oxygens_on_Hf": 0.86}, "Ti": {"effective_coordination_number": 4.49, "oxygen_bond_angstrom": 1.879, "share_of_its_oxygens_on_Si": 0.35, "share_of_its_oxygens_on_Hf": 0.57}}, "Si_O_Si_bridges": 43, "oxygens_on_one_Si": 10, "O_O_bonds": 0}, "structure_from_the_learned_potentials": {"cell_angstrom": [10.5, 10.5, 29.0], "elements": "Si O O Si Si Si Si O O Si Si O Si O O O O O O Si O O Si O O O O Si O Si O Si O O O O O O Si O O O Si O Si O Si Si O Si O Si Si O O Si O O O O O O O Si O Si O O O O O O O O O Hf Hf Hf O O O Hf O Hf O Hf O Hf Hf Hf O O O Hf O O Hf Hf O O Hf Hf O O O Hf O O Hf O O Hf O O O O O Hf Hf O O Hf O O Hf O O Hf Hf O O O O O O O O O O O Hf O O O O Bi O O O Ti O O Bi Ti O Ti Ti Ti Ti O O O O O O O O", "tags": "00011000001101010111011001100101111101110100111110001101111001001010101012121222221222212211211211212121112211121121212211221222211121121121112211111111111111111111111", "positions_angstrom": [[0.76, 0.581, 5.831], [4.452, 4.374, 7.997], [8.65, 3.185, 6.72], [5.382, 4.776, 15.45], [10.298, 4.894, 10.3], [4.683, 7.5, 6.53], [5.706, 1.906, 5.923], [0.191, 9.733, 6.537], [2.17, 0.05, 5.178], [8.631, 1.666, 6.131], [6.136, 6.883, 10.49], [4.587, 6.707, 10.108], [9.533, 9.768, 7.68], [2.193, 9.976, 17.77], [4.379, 6.017, 5.917], [0.986, 3.936, 10.865], [1.183, 1.844, 6.756], [1.507, 0.386, 10.804], [9.068, 4.896, 11.315], [7.896, 1.431, 12.01], [5.341, 3.475, 5.659], [5.623, 10.124, 9.33], [7.621, 4.434, 11.79], [3.704, 10.429, 7.433], [3.813, 7.754, 7.886], [4.146, 10.305, 11.51], [0.307, 6.433, 10.412], [9.352, 4.511, 7.324], [2.787, 3.875, 6.02], [2.415, 3.739, 11.64], [4.206, 8.718, 5.54], [9.426, 4.307, 13.959], [10.166, 10.133, 9.106], [7.871, 4.44, 13.409], [7.003, 1.613, 16.355], [6.771, 0.345, 11.606], [7.197, 1.58, 5.38], [8.991, 3.727, 15.439], [3.199, 4.392, 9.029], [6.541, 5.571, 11.381], [8.646, 0.603, 7.373], [3.579, 4.117, 10.566], [1.56, 3.396, 6.967], [2.054, 3.38, 8.513], [3.276, 7.174, 9.291], [2.473, 4.602, 12.988], [1.001, 7.667, 11.209], [3.05, 0.899, 10.939], [2.301, 8.06, 10.244], [7.62, 7.162, 7.679], [9.89, 1.242, 5.138], [4.726, 0.668, 8.463], [5.66, 9.885, 10.954], [2.78, 2.158, 11.973], [8.622, 8.436, 7.676], [10.455, 10.372, 10.66], [7.13, 6.882, 9.205], [3.747, 1.404, 9.556], [5.647, 3.488, 14.489], [9.582, 4.357, 8.92], [0.354, 4.46, 6.688], [10.442, 8.896, 11.297], [4.675, 0.869, 5.203], [4.265, 4.461, 6.372], [9.37, 0.869, 11.416], [3.661, 10.243, 5.808], [2.468, 5.833, 8.908], [8.454, 5.859, 7.095], [1.413, 7.446, 12.774], [5.608, 1.663, 7.54], [7.417, 2.873, 11.352], [6.298, 7.531, 6.792], [2.31, 4.958, 19.79], [6.527, 1.45, 23.86], [10.171, 8.434, 20.139], [5.089, 1.449, 22.334], [5.816, 1.422, 18.157], [10.345, 4.944, 22.33], [6.202, 10.198, 22.048], [8.972, 4.943, 23.798], [3.676, 6.704, 21.855], [10.339, 1.448, 22.331], [2.357, 6.96, 15.04], [5.087, 8.45, 22.34], [3.674, 10.202, 21.852], [7.675, 10.197, 23.432], [8.934, 3.189, 21.847], [3.375, 6.604, 19.671], [7.677, 6.697, 23.433], [7.678, 3.194, 23.43], [2.083, 2.294, 15.3], [2.384, 6.996, 17.754], [3.716, 8.454, 23.812], [0.285, 3.071, 16.583], [7.636, 8.369, 19.965], [8.927, 6.699, 21.848], [3.329, 10.269, 19.772], [8.877, 10.102, 19.721], [1.275, 8.449, 23.859], [4.549, 3.228, 18.182], [2.425, 6.699, 23.437], [8.847, 3.346, 19.766], [6.21, 3.197, 22.039], [9.605, 1.447, 20.147], [10.023, 4.997, 20.28], [3.172, 3.184, 19.764], [0.961, 3.196, 22.039], [6.533, 4.945, 23.86], [0.892, 8.326, 18.325], [4.323, 8.537, 16.217], [6.552, 4.494, 16.569], [2.426, 3.197, 23.434], [7.03, 2.861, 18.91], [7.91, 8.673, 16.325], [0.954, 6.699, 22.046], [4.91, 8.366, 20.158], [0.952, 10.2, 22.046], [8.808, 6.62, 19.774], [2.422, 10.2, 23.436], [8.968, 8.449, 23.803], [7.26, 6.653, 18.14], [6.167, 8.495, 18.628], [3.718, 1.449, 23.809], [3.683, 3.195, 21.851], [6.106, 4.784, 18.629], [6.202, 6.7, 22.049], [1.281, 4.946, 23.86], [10.339, 8.45, 22.332], [5.094, 4.946, 22.336], [10.263, 9.581, 14.117], [4.807, 6.543, 18.108], [2.302, 8.43, 19.868], [8.924, 10.2, 21.846], [4.822, 4.954, 20.201], [4.862, 1.352, 20.092], [6.528, 8.448, 23.862], [2.267, 1.395, 19.958], [7.17, 10.426, 18.653], [1.275, 1.452, 23.861], [7.55, 5.022, 19.986], [9.484, 9.86, 16.045], [1.995, 2.974, 17.81], [3.721, 4.948, 23.804], [8.968, 1.444, 23.805], [1.072, 4.676, 15.697], [0.841, 1.316, 13.84], [9.885, 6.882, 18.044], [7.905, 1.624, 13.624], [9.659, 3.564, 18.017], [7.285, 2.731, 15.063], [10.174, 1.283, 15.726], [5.306, 6.355, 15.187], [8.488, 6.636, 16.401], [3.775, 6.839, 16.401], [6.147, 8.352, 11.228], [3.45, 10.112, 16.51], [1.265, 8.551, 14.461], [3.27, 2.91, 16.542], [1.477, 5.559, 14.212], [2.402, 9.888, 14.846], [4.717, 10.046, 18.183], [3.834, 4.63, 16.036], [10.433, 3.218, 13.343], [4.282, 1.307, 16.517], [9.964, 9.923, 18.011], [10.119, 5.776, 13.917], [0.389, 8.382, 16.161]]}, "structure_after_r2SCAN": {"cell_angstrom": [10.5, 10.5, 29.0], "elements": "Si O O Si Si Si Si O O Si Si O Si O O O O O O Si O O Si O O O O Si O Si O Si O O O O O O Si O O O Si O Si O Si Si O Si O Si Si O O Si O O O O O O O Si O Si O O O O O O O O O Hf Hf Hf O O O Hf O Hf O Hf O Hf Hf Hf O O O Hf O O Hf Hf O O Hf Hf O O O Hf O O Hf O O Hf O O O O O Hf Hf O O Hf O O Hf O O Hf Hf O O O O O O O O O O O Hf O O O O Bi O O O Ti O O Bi Ti O Ti Ti Ti Ti O O O O O O O O", "tags": "00011000001101010111011001100101111101110100111110001101111001001010101012121222221222212211211211212121112211121121212211221222211121121121112211111111111111111111111", "positions_angstrom": [[0.76, 0.581, 5.831], [4.452, 4.374, 7.997], [8.65, 3.185, 6.72], [5.482, 4.362, 15.431], [10.31, 4.838, 10.312], [4.683, 7.5, 6.53], [5.706, 1.906, 5.923], [0.191, 9.733, 6.537], [2.17, 0.05, 5.178], [8.631, 1.666, 6.131], [6.158, 6.795, 10.487], [4.619, 6.601, 10.063], [9.533, 9.768, 7.68], [2.31, 9.527, 17.765], [4.379, 6.017, 5.917], [0.993, 3.868, 10.871], [1.183, 1.844, 6.756], [1.546, 0.291, 10.754], [9.093, 4.824, 11.336], [7.946, 1.319, 12.0], [5.341, 3.475, 5.659], [5.628, 10.102, 9.301], [7.656, 4.337, 11.815], [3.704, 10.429, 7.433], [3.813, 7.754, 7.886], [4.171, 10.235, 11.476], [0.332, 6.37, 10.408], [9.352, 4.511, 7.324], [2.787, 3.875, 6.02], [2.426, 3.639, 11.628], [4.206, 8.718, 5.54], [9.479, 4.053, 13.956], [10.191, 10.074, 9.097], [7.925, 4.282, 13.43], [7.128, 1.183, 16.361], [6.808, 0.255, 11.571], [7.197, 1.58, 5.38], [9.091, 3.422, 15.425], [3.202, 4.381, 9.031], [6.58, 5.488, 11.385], [8.646, 0.603, 7.373], [3.576, 4.073, 10.559], [1.56, 3.396, 6.967], [2.054, 3.38, 8.513], [3.307, 7.132, 9.286], [2.543, 4.435, 13.004], [1.048, 7.578, 11.22], [3.073, 0.824, 10.915], [2.348, 8.0, 10.266], [7.62, 7.162, 7.679], [9.89, 1.242, 5.138], [4.726, 0.668, 8.463], [5.683, 9.819, 10.921], [2.79, 2.065, 11.945], [8.622, 8.436, 7.676], [10.495, 10.282, 10.649], [7.148, 6.836, 9.198], [3.757, 1.391, 9.553], [5.731, 3.076, 14.47], [9.582, 4.357, 8.92], [0.354, 4.46, 6.688], [10.494, 8.813, 11.299], [4.675, 0.869, 5.203], [4.265, 4.461, 6.372], [9.41, 0.769, 11.392], [3.661, 10.243, 5.808], [2.473, 5.816, 8.885], [8.454, 5.859, 7.095], [1.468, 7.285, 12.76], [5.608, 1.663, 7.54], [7.475, 2.774, 11.362], [6.298, 7.531, 6.792], [2.41, 4.486, 19.783], [6.594, 0.965, 23.858], [10.253, 7.951, 20.126], [5.156, 0.964, 22.332], [5.922, 0.968, 18.16], [10.411, 4.459, 22.328], [6.268, 9.713, 22.045], [9.038, 4.458, 23.796], [3.742, 6.219, 21.853], [10.406, 0.963, 22.329], [2.492, 6.674, 15.029], [5.153, 7.965, 22.338], [3.74, 9.717, 21.85], [7.741, 9.712, 23.43], [9.0, 2.704, 21.845], [3.459, 6.133, 19.675], [7.744, 6.212, 23.43], [7.744, 2.709, 23.428], [2.187, 2.035, 15.238], [2.49, 6.545, 17.739], [3.782, 7.969, 23.81], [0.401, 2.766, 16.589], [7.719, 7.891, 19.96], [8.994, 6.214, 21.846], [3.413, 9.81, 19.771], [8.963, 9.627, 19.726], [1.342, 7.964, 23.857], [4.664, 2.781, 18.163], [2.491, 6.214, 23.435], [8.926, 2.868, 19.772], [6.277, 2.712, 22.037], [9.675, 0.97, 20.152], [10.104, 4.525, 20.265], [3.286, 2.715, 19.758], [1.027, 2.711, 22.037], [6.599, 4.46, 23.858], [0.989, 7.886, 18.312], [4.495, 8.093, 16.255], [6.656, 4.007, 16.535], [2.493, 2.711, 23.431], [7.122, 2.403, 18.908], [8.053, 8.33, 16.293], [1.02, 6.213, 22.044], [4.985, 7.893, 20.158], [1.018, 9.715, 22.044], [8.919, 6.149, 19.752], [2.489, 9.715, 23.434], [9.034, 7.964, 23.8], [7.365, 6.214, 18.102], [6.251, 8.035, 18.646], [3.784, 0.964, 23.806], [3.749, 2.71, 21.849], [6.2, 4.331, 18.623], [6.269, 6.214, 22.046], [1.347, 4.461, 23.857], [10.405, 7.964, 22.33], [5.16, 4.461, 22.333], [10.399, 9.336, 14.147], [4.906, 6.08, 18.117], [2.381, 7.966, 19.859], [8.99, 9.714, 21.843], [4.916, 4.472, 20.19], [4.941, 0.902, 20.085], [6.594, 7.963, 23.86], [2.357, 0.938, 19.928], [7.265, 9.968, 18.669], [1.341, 0.967, 23.859], [7.637, 4.571, 19.964], [9.609, 9.534, 16.07], [2.114, 2.549, 17.774], [3.788, 4.462, 23.802], [9.034, 0.958, 23.803], [1.146, 4.414, 15.748], [0.9, 1.069, 13.829], [9.984, 6.452, 17.997], [8.008, 1.429, 13.612], [9.736, 3.106, 18.02], [7.377, 2.395, 15.142], [10.301, 0.978, 15.743], [5.446, 5.939, 15.193], [8.572, 6.288, 16.354], [3.886, 6.414, 16.413], [6.137, 8.276, 11.196], [3.594, 9.665, 16.529], [1.387, 8.289, 14.47], [3.402, 2.49, 16.524], [1.53, 5.302, 14.267], [2.566, 9.578, 14.871], [4.824, 9.604, 18.198], [3.949, 4.246, 16.058], [10.493, 2.982, 13.309], [4.379, 0.87, 16.512], [10.086, 9.505, 18.032], [10.19, 5.522, 13.941], [0.509, 8.045, 16.147]]}, "run_times": ["melt and quench of 2 cells with the learned potential PET-MAD, 64 runs (167 atoms): 2,158 to 6,281 s each on 4 vCPUs (AMD EPYC, Intel Xeon).", "r²SCAN relaxation, 128 runs (167 atoms): 103 to 1,185 s each on 16 vCPUs (AMD EPYC, Intel Xeon).", "HSE06 single point, 4 runs (167 atoms): 488 to 725 s each on 16 vCPUs (AMD EPYC, Intel Xeon)."]}